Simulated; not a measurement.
{"formula": "CaLa2Ni2Pt7", "space_group": "R-3m", "property": "Bader charges", "method": {"name": "r²SCAN, with Bader's analysis of the density", "program": "our DFT code", "known_error": "In our tests on over 100 crystals, our DFT code's and VASP's mean charges of an element differed by 0.01 e in the median, and by about 0.3 e at most, in perchlorates, where our DFT code's match a calculation with all the electrons."}, "notes": ["A Bader charge is not an oxidation state: in a salt it's usually smaller, and in an alloy it also counts how the atoms share the space.", "Our own script averages the atoms' charges, and gives any maximum of the density on a bond between two like atoms of a non-metal or metalloid to those atoms.", "Electrons between the atoms, as in an electride, count as an atom's unless the density has a maximum there.", "The values leave out spin–orbit coupling.", "The remaining notes are on the crystal's structure and ground state.", "r²SCAN can give a metal moments that are too large, or that the real one lacks, and can choose the wrong order."], "caution": "The crystal's structure or ground state is in some doubt; see the notes after the results.", "structure": {"cell": {"a": 5.43, "c": 25.778}, "sites": [["Ca", "3a", 0, 0, 0], ["La", "6c", 0, 0, 0.1372], ["Ni", "6c", 0, 0, 0.3327], ["Pt", "3b", 0, 0, 0.5], ["Pt", "18h", 0.1657, 0.8343, 0.2556]], "relaxed_in": "r²SCAN", "starting_structure": "a calculated one from the Open Quantum Materials Database"}, "values": {"mean_charges_e": {"Ca": 1.46, "La": 1.58, "Ni": 0.2, "Pt": -0.72}, "mean_basin_volumes_Å3": {"Ca": 13.4, "La": 19.6, "Ni": 12.5, "Pt": 20.2}}, "ground_state": {"method": "r²SCAN", "program": "our DFT code", "energy_above_hull_meV_per_atom": 47, "magnetic_order": "antiferromagnetic", "kind_of_order_is_decided_in_this_method": false}, "notes_on_the_results": {"notes": ["The remaining notes are on the crystal's structure and ground state.", "The magnetic order is undecided, since the lowest states are too close to rank with confidence."]}, "run_times": {"this_property": ["Our DFT code, r²SCAN single point with Bader charges (24 atoms, 256 k-points, spin-polarised): 84 s on 16 vCPUs (Intel Xeon)."]}}